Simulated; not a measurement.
{"material": "AlN with Ca on 8.33% of the cation sites and Ti on 8.33% of the cation sites, as a (0001) film at -3% biaxial strain", "series": ["AlN with 4 X on cation sites and 4 Ti on cation sites, in a cell of 48 formula units, as a film at -3% strain: the element X changes", "AlN with 4 Ca on cation sites and 4 Ti on cation sites, in a cell of 48 formula units, as a film: the strain changes", "AlN with 4 Ca on cation sites and 4 X on cation sites, in a cell of 48 formula units, as a film at -3% strain: the element X changes", "AlN with n Ca on cation sites and n Ti on cation sites, in a cell of 48 formula units, as a film at -3% strain: the number n changes"], "method": "Plane-wave PAW DFT in our DFT code, with static nuclei, in a neutral periodic cell of 48 formula units, Al40Ca4Ti4N48. Structures were searched with the learned potential PET-MAD, which also proposed the steps, and relaxed on r²SCAN+rVV10's forces at the k-point (¼, ¼, ¼). Values in r²SCAN, PBEsol and LDA are each relaxed again in that functional, on its own lattice, and HSE06's are single points on the r²SCAN+rVV10 structures. Energies, gaps and charges are taken on four k-points that include Γ, after a search for lower electronic states, which also tries spin in the main method, and in the others if the gap is narrow. A gap is between the last filled and the first empty level there, a defect's included. The smooth cutoff is centred at 570 eV, or 510 eV in HSE06. The film is a bulk cell with no surfaces, whose plane is held at this strain from the same composition's stress-free wurtzite phase (positive is tensile). Its height is free. The cations are in one fixed quasi-random arrangement. Coordinations are Hoppe's effective ones, with their weighted bond lengths. The layered structure is the wurtzite's own cell, relaxed with each column's mean buckling held at zero, so it needn't be a minimum. Two cells' levels are lined up by the mean electrostatic potential at their N atoms. There is no vibrational, surface or interface energy.", "known_errors": ["The checks against measurements give mean differences, for r²SCAN+rVV10 unless another method is named. Our marks were set beforehand. A value's is in brackets, and changes between compositions or stresses have to be within 50% of their size, with 80% going the right way.", "The lattice constant a, against AlScN and GaScN films: 0.8% off on 13 values (mark 1%); the changes are 31% off; 9 of 9 go the right way. This met our marks.", "The ratio c/a, against AlScN, AlBN, GaScN and ZnMgO films: 0.9% off on 20 values (mark 1.5%); the changes are 33% off; 12 of 12 go the right way. This met our marks.", "The HSE06 gap, against AlScN, AlBN, AlYN and ZnMgO films: 12% off on 13 values (mark 10%); the changes are 39% off; 7 of 8 go the right way. This missed our marks.", "The dopant's share past which rock salt is lower than wurtzite, against where it first appears in films: 33% off on 4 values (mark 25%). This missed our marks. It's 49% against 35 to 40% in AlScN, 37% against 58% in ZnMgO, and 19% against 30% in AlCrN.", "Other dopants weren't checked, nor the effects of vacancies or strain.", "VASP's r²SCAN+rVV10 differs by 1% on 7 energies (of 339 meV per formula unit on average).", "In undoped crystals, on 33 energies (of 350 meV per formula unit on average), the differences from the RPA are 3% for r²SCAN+rVV10, 5% for r²SCAN, 9% for PBEsol, 6% for LDA and 4% for HSE06.", "A doped cell's stress-free phases are searched twice, the second time harder. So a lower form may remain.", "Another quasi-random arrangement of the dopants changed 36 energies between phases by 5% on average, and 27 meV per formula unit at most."], "energy_over_the_wurtzite_phase_meV_per_formula_unit": {"layered hexagonal (held flat)": {"r²SCAN+rVV10": 613.6, "r²SCAN": 612.1, "PBEsol": 566.6, "LDA": 579.8, "HSE06": 607.0, "methods_agree_on_the_sign": "yes"}}, "lowest_of_these": {"r²SCAN+rVV10": "wurtzite", "r²SCAN": "wurtzite", "PBEsol": "wurtzite", "LDA": "wurtzite", "HSE06": "wurtzite"}, "changes": {"from": "AlN with Ca on 8.33% of the cation sites and Ti on 8.33% of the cation sites, as a (0001) film at 0% biaxial strain", "the layered hexagonal (held flat) phase's energy over the wurtzite phase's, in meV per formula unit": {"r²SCAN+rVV10": 246.9, "r²SCAN": 239.0, "PBEsol": 244.6, "LDA": 256.2, "HSE06": 243.0, "methods_agree_on_the_sign": "yes"}, "the wurtzite phase's gap, in eV": {"r²SCAN+rVV10": -0.03, "r²SCAN": -0.02, "PBEsol": -0.04, "LDA": -0.04, "HSE06": -0.05, "methods_agree_on_the_sign": "too close to tell"}, "the wurtzite phase's last filled and first empty levels, in eV": {"HSE06": [-0.03, -0.07]}}, "phases": {"wurtzite": {"search": "PET-MAD relaxed 17 starts, of which 17 kept this phase, and r²SCAN+rVV10 refined 1.", "r²SCAN+rVV10": {"a_A": 3.085, "c_A": 5.132, "c_over_a": 1.664, "mean_u": 0.3756, "least_and_most_buckling_of_a_column_A": [0.38, 0.74], "volume_per_cation_site_A3": 21.14, "by_element": {"Al": {"coordination": 3.9, "bond_A": 1.871, "bader_charge_e": 2.5}, "Ca": {"coordination": 4.0, "bond_A": 2.211, "bader_charge_e": 1.41}, "Ti": {"coordination": 4.0, "bond_A": 1.915, "bader_charge_e": 2.04}, "N": {"coordination": 3.7, "bond_A": 1.88, "bader_charge_e": -2.37}}, "mean_stress_in_the_plane_GPa": -12.9}, "r²SCAN": {"a_A": 3.088, "c_A": 5.138}, "PBEsol": {"a_A": 3.092, "c_A": 5.139}, "LDA": {"a_A": 3.067, "c_A": 5.097}, "gap_eV": {"r²SCAN+rVV10": 1.96, "r²SCAN": 1.97, "PBEsol": 1.69, "LDA": 1.67, "HSE06": 2.91}}, "layered hexagonal (held flat)": {"r²SCAN+rVV10": {"a_A": 3.085, "c_A": 4.744, "c_over_a": 1.538, "mean_u": 0.5, "least_and_most_buckling_of_a_column_A": [0.0, 0.0], "volume_per_cation_site_A3": 19.54, "by_element": {"Al": {"coordination": 3.2, "bond_A": 1.774, "bader_charge_e": 2.51}, "Ca": {"coordination": 4.0, "bond_A": 2.112, "bader_charge_e": 1.34}, "Ti": {"coordination": 3.7, "bond_A": 1.866, "bader_charge_e": 2.05}, "N": {"coordination": 3.1, "bond_A": 1.789, "bader_charge_e": -2.38}}, "mean_stress_in_the_plane_GPa": -47.9}, "r²SCAN": {"a_A": 3.088, "c_A": 4.819}, "PBEsol": {"a_A": 3.092, "c_A": 4.659}, "LDA": {"a_A": 3.067, "c_A": 4.598}, "gap_eV": {"r²SCAN+rVV10": 1.63, "r²SCAN": 1.73, "PBEsol": 1.21, "LDA": 1.16, "HSE06": 2.51}, "last_filled_and_first_empty_levels'_shifts_from_the_wurtzite_phase_eV": {"HSE06": [0.68, 0.28]}}}, "r²SCAN+rVV10_structure_of_the_wurtzite_phase": {"cell_A": [[9.254, 0.0, 0.0], [0.0, 10.685, 0.0], [0.0, 0.0, 10.264]], "fractional_positions": {"Al": "0.0000 0.9993 0.9982; 0.1654 0.2479 0.9953; 0.0013 0.1639 0.2482; 0.1604 0.4074 0.2529; 0.9987 0.9990 0.5000; 0.1638 0.2520 0.4988; 0.9975 0.1660 0.7474; 0.1626 0.4107 0.7444; 0.0053 0.5008 0.9936; 0.1592 0.7536 0.0083; 0.9984 0.6669 0.2568; 0.1630 0.9228 0.2500; 0.9964 0.5019 0.5068; 0.1591 0.7543 0.4988; 0.9994 0.6683 0.7475; 0.1584 0.9162 0.7555; 0.3319 0.9956 0.9925; 0.5008 0.2550 0.0040; 0.3320 0.1694 0.2425; 0.5030 0.4083 0.2494; 0.4998 0.2491 0.4935; 0.3326 0.1586 0.7543; 0.3277 0.4938 0.0190; 0.5027 0.7476 0.0051; 0.5036 0.9252 0.2570; 0.5046 0.7527 0.4996; 0.5009 0.9128 0.7513; 0.8321 0.2556 0.9897; 0.6674 0.1633 0.2565; 0.6697 0.9979 0.5023; 0.8348 0.2469 0.5007; 0.6650 0.1662 0.7399; 0.8361 0.4180 0.7494; 0.6686 0.5021 0.9989; 0.8390 0.7493 0.9924; 0.8362 0.9209 0.2576; 0.6730 0.5006 0.5034; 0.8370 0.7526 0.5053; 0.6733 0.6701 0.7456; 0.8391 0.9154 0.7470", "Ca": "0.3323 0.0100 0.5071; 0.4999 0.4057 0.7550; 0.3319 0.6676 0.7696; 0.6667 0.0071 0.9930", "Ti": "0.3296 0.6695 0.2313; 0.3294 0.4974 0.4827; 0.8377 0.4142 0.2487; 0.6727 0.6709 0.2530", "N": "0.9971 0.0021 0.1844; 0.1615 0.2491 0.1799; 0.9995 0.1662 0.4345; 0.1489 0.4161 0.4334; 0.9997 0.0044 0.6848; 0.1658 0.2449 0.6870; 0.9972 0.1673 0.9349; 0.1706 0.4159 0.9348; 0.0041 0.5020 0.1840; 0.1550 0.7544 0.1931; 0.9954 0.6623 0.4385; 0.1451 0.9094 0.4260; 0.0013 0.4994 0.6905; 0.1470 0.7603 0.6786; 0.0053 0.6638 0.9365; 0.1628 0.9144 0.9442; 0.3339 0.9997 0.1873; 0.5059 0.2452 0.1882; 0.3291 0.1999 0.4178; 0.5140 0.4180 0.4347; 0.3282 0.9926 0.7212; 0.4929 0.2189 0.6682; 0.3358 0.1691 0.9423; 0.4964 0.4246 0.9745; 0.3292 0.4899 0.2082; 0.5080 0.7566 0.1920; 0.3324 0.6744 0.4280; 0.5192 0.9085 0.4332; 0.3105 0.4898 0.6560; 0.5199 0.7549 0.6769; 0.3287 0.6627 0.9996; 0.4806 0.8973 0.9318; 0.6717 0.0008 0.2089; 0.8330 0.2487 0.1831; 0.6702 0.1672 0.4395; 0.8357 0.4145 0.4356; 0.6712 0.9977 0.6924; 0.8348 0.2530 0.6840; 0.6626 0.2015 0.9177; 0.8373 0.4231 0.9388; 0.6688 0.5008 0.1898; 0.8385 0.7525 0.1859; 0.6729 0.6648 0.4366; 0.8352 0.9152 0.4424; 0.6882 0.5097 0.6807; 0.8370 0.7506 0.6873; 0.6680 0.6664 0.9389; 0.8566 0.9050 0.9264"}}, "run_times": ["one phase's search with PET-MAD, and its r²SCAN+rVV10 relaxations in our DFT code, 2 runs (96 atoms): 167 to 256 s each on 8 vCPUs (AMD EPYC).", "one phase's r²SCAN+rVV10 relaxations in our DFT code as a clamped film, with starts and steps from PET-MAD (96 atoms): 91 s on 8 vCPUs (AMD EPYC).", "one route's r²SCAN+rVV10 relaxations and elastic bands in our DFT code, with starts and steps from PET-MAD (96 atoms): 1,313 s on 8 vCPUs (AMD EPYC 9755).", "r²SCAN+rVV10 single points in our DFT code, with a search for lower electronic states and Bader charges (96 atoms): 444 s on 8 vCPUs (AMD EPYC 9755).", "the phases, bands and saddle relaxed again in r²SCAN, in our DFT code, with steps from PET-MAD (96 atoms): 684 s on 8 vCPUs (AMD EPYC 9755).", "r²SCAN single points in our DFT code, with a search for lower electronic states (96 atoms): 250 s on 8 vCPUs (AMD EPYC 9755).", "the phases, bands and saddle relaxed again in PBEsol, in our DFT code, with steps from PET-MAD (96 atoms): 459 s on 8 vCPUs (AMD EPYC 9755).", "PBEsol single points in our DFT code, with a search for lower electronic states (96 atoms): 48 s on 8 vCPUs (AMD EPYC 9755).", "the phases, bands and saddle relaxed again in LDA, in our DFT code, with steps from PET-MAD (96 atoms): 409 s on 8 vCPUs (AMD EPYC 9755).", "LDA single points in our DFT code, with a search for lower electronic states (96 atoms): 37 s on 8 vCPUs (AMD EPYC 9755).", "HSE06 single points in our DFT code, with a search for lower electronic states (96 atoms): 25 s on one H100."]}